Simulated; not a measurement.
{"formula": "ThTe", "space_group": "Pm-3m", "property": "band gap", "method": {"name": "HSE06, without phonons or spin–orbit coupling, but for the values that name the coupling", "program": "dft", "known_error": "In our tests HSE06 closed several narrow gaps, of up to 0.3 eV, and an optical one of 0.75 eV. A zero can also be false where the real crystal has a lower symmetry."}, "notes": ["The calculation keeps the crystal's symmetry, so it could miss a gap that needs orbitals or charges to order, or atoms to pair."], "values": {"band_gap_eV": 0.0, "band_gap_with_spin_orbit_eV": 0.0}, "structure": {"cell": {"a": 3.846}, "sites": [["Th", "1a", 0, 0, 0], ["Te", "1b", 0.5, 0.5, 0.5]], "relaxed_in": "r²SCAN+rVV10", "starting_structure": "a measured one from the Crystallography Open Database"}, "ground_state": {"method": "r²SCAN+rVV10", "program": "dft", "energy_above_hull_meV_per_atom": 0, "band_gap_eV": 0.0, "band_gap_with_spin_orbit_eV": 0.0, "magnetic_order": "none"}, "notes_on_the_results": {"notes": ["When HSE06 is made self-consistent with spin–orbit coupling, there is still no gap."]}, "run_times": {"this_property": ["HSE06 single point with band energies (2 atoms, 256 k-points, bands at 2 k-points): 17 s on 16 vCPUs (AMD EPYC).", "r²SCAN+SOC single point with band energies (2 atoms, 500 k-points, with a search for the band edges over many further k-points): 9 s on 4 vCPUs (AMD EPYC).", "HSE06+SOC single point (2 atoms, 256 k-points): 29 s on 16 vCPUs (AMD EPYC).", "r²SCAN single point, 2 runs (2 atoms): 4 s (256 k-points) and 7 s (3,456 k-points) on 4 vCPUs (AMD EPYC).", "r²SCAN single point with band energies (2 atoms, 686 k-points, bands at 140 k-points): 6 s on 4 vCPUs (AMD EPYC).", "Together these used 14 vCPU-minutes."]}}